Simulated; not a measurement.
{"formula": "SrCaSi2P4", "space_group": "I-4", "property": "relaxed structure and formation energy", "method": {"name": "r²SCAN", "program": "dft", "known_error": "On compounds other than oxides and halides in our tests, it missed measured formation enthalpies by 0.06 eV per atom and volumes by 1.6% on average. Its competing phases and elements may have used any of our builds. Put on one zero, their energies agreed within 0.13 meV per atom in nine of ten, but about one magnetic run in fifty ended in another state."}, "notes": ["A learned potential took the relaxation's first steps, and DFT finished it. No distortion of lower symmetry was looked for, except any that an order of spins or orbitals brings, so the crystal may be unstable against one.", "The hull is built from a list of measured and predicted phases of these elements, in the same method. Most of those were relaxed by a learned potential and then loosely by DFT, which in a few left the potential's cell as it was.", "A label such as Si1 counts that element's sites, in the structure's order.", "Our list of phases has no other structure of this formula, so none was compared.", "The gap in r²SCAN is typically 20 to 30% too narrow, by our tests."], "caution": "Some of these results are doubtful; see the notes after them.", "structure": {"cell": {"a": 6.72, "c": 7.911}, "sites": [["Sr", "2a", 0, 0, 0], ["Ca", "2c", 0, 0.5, 0.25], ["Si", "2b", 0, 0, 0.5], ["Si", "2d", 0, 0.5, 0.75], ["P", "8g", 0.1649, 0.2437, 0.6318]], "relaxed_in": "r²SCAN", "before_relaxation": {"source": "a calculated one from the Open Quantum Materials Database", "space_group": "I-4", "cell": {"a": 6.703, "c": 7.984}, "sites": [["Sr", "2a", 0, 0, 0], ["Ca", "2c", 0, 0.5, 0.25], ["Si", "2b", 0, 0, 0.5], ["Si", "2d", 0, 0.5, 0.75], ["P", "8g", 0.1674, 0.2419, 0.6337]]}}, "values": {"formation_energy_eV_per_atom": -0.806, "energy_above_hull_meV_per_atom": 32, "cohesive_energy_eV_per_atom": 4.15, "band_gap_eV": 1.65, "gap_is_direct": false, "least_direct_gap_eV": 1.71, "density_g_per_cm3": 2.86, "volume_Å3_per_atom": 22.33, "magnetic_order": "none", "dimensions_of_bonding": 3, "is_polar": false, "nearest_neighbours_Å": {"Si–P": 2.24, "Ca–P": 2.94, "Sr–P": 3.02}, "neighbours": {"Sr": "8 P (4 at 3.02 and 4 at 3.52 Å) [distorted SrP₈ triangular dodecahedron]", "Ca": "8 P (4 at 2.94 and 4 at 3.65 Å)", "Si1": "4 P at 2.24 Å [SiP₄ tetrahedron, angles 103 to 124°]", "Si2": "4 P at 2.25 Å [SiP₄, with angles of 100 and 131°]", "P": "2 Si at 2.24 and 2.25 Å (121° apart), 2 Ca at 2.94 and 3.65 Å and 2 Sr at 3.02 and 3.52 Å"}, "shortest_distances_of_other_pairs_Å": {"Sr–Ca": 3.9, "Sr–Si": 3.9, "Ca–Si": 3.9, "Si–Si": 3.9}, "lowest_mixture_of_other_formulas": [{"formula": "Ca3Si2P4", "space_group": "P2_1/c", "share_of_atoms": 0.375, "formation_energy_eV_per_atom": -1.041, "structure_is_from": "the Materials Project"}, {"formula": "SrSiP2", "space_group": "C2/c", "share_of_atoms": 0.359, "formation_energy_eV_per_atom": -0.843, "structure_is_from": "Alexandria"}, {"formula": "Sr3Si8P14", "space_group": "P2_1/c", "share_of_atoms": 0.24, "formation_energy_eV_per_atom": -0.517, "structure_is_by_analogy": true}, {"formula": "SrP3", "space_group": "C2/m", "share_of_atoms": 0.026, "formation_energy_eV_per_atom": -0.784, "structure_is_from": "the Materials Project"}], "energy_above_that_mixture_meV_per_atom": 32}, "notes_on_the_results": {"notes": ["In a separate calculation of its elastic constants at 0 K, a strain lowered the structure's energy, so it came out mechanically unstable. These values are for it undistorted.", "Through its 8 P, Sr shares faces with 4 Ca, edges with 6 Si, and corners with 8 Sr, 4 Ca and 4 Si. Through its 8 P, Ca shares faces with 4 Sr, edges with 6 Si, and corners with 4 Sr, 8 Ca and 4 Si. Through its 4 P, Si1 shares edges with 2 Sr and 4 Ca, and corners with 4 Sr and 4 Si (Si–P–Si 121°). Through its 4 P, Si2 shares edges with 4 Sr and 2 Ca, and corners with 4 Ca and 4 Si (Si–P–Si 121°).", "The formation energy is relative to fcc Sr (ferromagnetic in r²SCAN, unlike the real metal; the moments lower that metal by about 8 meV per Sr atom), fcc Ca, diamond Si and black P (measured enthalpies usually start from red P or else from white P, which lies higher).", "No moments survive from a start with parallel spins.", "The band gap is indirect, from Γ to a point near k = (0.67, 0, 0). The least direct gap lies at Γ. Here k is in the reciprocal axes of the conventional cell."]}, "run_times": {"relaxation_and_ground_state": ["The learned potential PET-MAD, first guess at the structure, which DFT may not use (8 atoms): 11 s on 4 vCPUs (AMD EPYC).", "r²SCAN single point, 2 runs (8 atoms): 9 s (6×6×6 k-mesh) and 12 s (4×4×4 k-mesh, spin-polarised) on 4 vCPUs (AMD EPYC).", "r²SCAN relaxation (8 atoms, 4×4×4 k-mesh, 5 steps): 13 s on 4 vCPUs (AMD EPYC).", "r²SCAN single point with band energies, 3 runs (8 atoms, 4×4×4 k-mesh): from 8 s (bands at 15 k-points) to 13 s (bands at 55 k-points) on 4 vCPUs (AMD EPYC), summing to 31 s.", "Together these used 5.1 vCPU-minutes."]}}